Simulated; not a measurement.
{"formula": "NbIr", "space_group": "Pmma", "property": "relaxed structure and formation energy", "method": {"name": "r²SCAN", "program": "dft", "known_error": "On alloys and other crystals with few anions or none in our tests, it missed measured formation enthalpies by 0.05 eV per atom and volumes by 1.5% on average."}, "notes": ["A learned potential took the relaxation's first steps, and DFT finished it. No distortion of lower symmetry was looked for, except any that an order of spins or orbitals brings, so the crystal may be unstable against one.", "The values with spin–orbit coupling rest on a further run, with no atom moved. All the others leave it out.", "The hull is built from a list of measured and predicted phases of these elements, in the same method. Most of those were relaxed by a learned potential and then loosely by DFT, which in a few left the potential's cell as it was.", "In our tests the cohesive energies of 22 transition metals missed by 0.4 eV per atom on average, and a compound carries its elements' errors in proportion.", "The states at the Fermi level are averaged over about 0.1 eV.", "A label such as Nb1 counts that element's sites, in the structure's order.", "The formation energy is relative to bcc Nb and fcc Ir.", "A real form can lie above another if it is made at high pressure or temperature. DFT can also misrank two forms, as r²SCAN puts rutile above anatase, and hcp Co above bcc."], "values": {"formation_energy_eV_per_atom": -0.583, "energy_above_hull_meV_per_atom": 8, "cohesive_energy_eV_per_atom": 7.36, "band_gap_eV": 0.0, "states_at_fermi_level_per_eV_per_atom": 0.76, "unenhanced_sommerfeld_coefficient_mJ_per_K2_per_mol_of_atoms": 1.79, "density_g_per_cm3": 14.93, "volume_Å3_per_atom": 15.86, "magnetic_order": "none", "formation_energy_with_spin_orbit_eV_per_atom": -0.579, "band_gap_with_spin_orbit_eV": 0.0, "states_at_fermi_level_with_spin_orbit_per_eV_per_atom": 0.8, "dimensions_of_bonding": 3, "is_polar": false, "nearest_neighbours_Å": {"Nb–Ir": 2.76}, "neighbours": {"Nb1": "8 Ir (2 at 2.77, 4 at 2.78 and 2 at 2.85 Å) and 4 Nb (2 at 2.86 and 2 at 2.90 Å) [anticuboctahedron]", "Nb2": "8 Ir at 2.76 to 2.83 Å and 4 Nb (3 at 2.86 and 1 at 2.90 Å) [cuboctahedron]", "Ir1": "8 Nb (4 at 2.76, 2 at 2.77 and 2 at 2.85 Å) and 4 Ir (2 at 2.86 and 2 at 2.90 Å) [anticuboctahedron]", "Ir2": "8 Nb at 2.78 to 2.83 Å and 4 Ir (1 at 2.82, 2 at 2.86 and 1 at 2.90 Å) [cuboctahedron]"}, "lowest_mixture_of_other_formulas": [{"formula": "Nb3Ir", "space_group": "Pm-3n", "share_of_atoms": 0.5, "formation_energy_eV_per_atom": -0.487, "structure_is_from": "the Materials Project"}, {"formula": "NbIr3", "space_group": "P6_3/mmc", "share_of_atoms": 0.5, "formation_energy_eV_per_atom": -0.687, "structure_is_by_analogy": true}], "energy_above_that_mixture_meV_per_atom": 4}, "measured": ["Measured on IrNb (phase not stated): band gap 0 eV (a metal, no gap).", "Measured on IrNb (L1_0, P4/mmm): density 15.2 g/cm³.", "Measured on NbIr (P4/mmm): volume 15.66 Å³/atom (diffraction).", "Measured on NbIr (P4/mmm): volume 15.67 Å³/atom (diffraction)."], "structure": {"cell": {"a": 13.749, "b": 2.856, "c": 4.846}, "sites": [["Nb", "2e", 0.25, 0, 0.0448], ["Nb", "4i", 0.0852, 0, 0.6701], ["Ir", "2f", 0.25, 0.5, 0.5354], ["Ir", "4j", 0.0824, 0.5, 0.1734]], "relaxed_in": "r²SCAN", "before_relaxation": {"source": "a calculated one from the Materials Project", "space_group": "Pmma", "cell": {"a": 13.817, "b": 2.87, "c": 4.859}, "sites": [["Nb", "2e", 0.25, 0, 0.045], ["Nb", "4i", 0.085, 0, 0.6697], ["Ir", "2f", 0.25, 0.5, 0.5348], ["Ir", "4j", 0.0825, 0.5, 0.1718]]}}, "notes_on_the_results": {"notes": ["The crystal lies 8 meV per atom above another structure of this formula, in space group Cmcm. That structure has a formation energy of −0.590 eV per atom and 15.9 Å³ per atom, and is listed with 32 atoms in its primitive cell. On its own mesh of k-points, that structure's gap is zero in r²SCAN.", "The NbIr₃ in the mixture lies 9 meV per atom below a measured form, which is in space group Pm-3m (COD 1538111).", "The relaxed crystal is itself among the listed phases, one from the Materials Project, and the Materials Project or the COD lists a sample in its space group.", "No lower state came from starting with parallel or opposed spins."]}, "run_times": {"relaxation_and_ground_state": ["r²SCAN single point, 9 runs (12 atoms): from 8 s (180 k-points, light settings) to 80 s (180 k-points, spin-polarised, light settings) on 4 vCPUs (AMD EPYC), summing to 5.5 min.", "r²SCAN single point, 3 runs: from 9 s (12 atoms, 480 k-points) to 31 s (24 atoms, 100 k-points, spin-polarised, light settings) on 16 vCPUs (AMD EPYC), summing to 70 s.", "r²SCAN relaxation (12 atoms, 200 k-points, 6 steps): 38 s on 16 vCPUs (AMD EPYC).", "r²SCAN single point with band energies (12 atoms, 224 k-points, bands at 234 k-points): 14 s on 16 vCPUs (AMD EPYC).", "r²SCAN single point with density of states (12 atoms, 120 k-points, 960-point k-mesh for the density of states): 12 s on 16 vCPUs (AMD EPYC).", "r²SCAN+SOC single point with density of states (12 atoms, 120 k-points, 960-point k-mesh for the density of states): 2.5 min on 16 vCPUs (AMD EPYC).", "Together these used 97 vCPU-minutes."]}}